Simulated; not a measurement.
{"formula": "BaCaTi2N4", "space_group": "P4mm", "property": "spin–orbit splittings at the band edges", "method": {"name": "r²SCAN with spin–orbit coupling", "program": "dft", "known_error": "In our tests on 11 semiconductors with no atom heavier than tellurium, r²SCAN's split-off energies were typically 5% under the measured ones (in Carrier and Wei, arXiv:cond-mat/0403409), while its gaps are usually too narrow, and its spin splittings have had only one test against measurement (Sakano et al., arXiv:1205.3005)."}, "notes": ["The bands, and so the gap, were made self-consistent with spin–orbit coupling, with no atom moved."], "structure": {"cell": {"a": 3.898, "c": 7.773}, "sites": [["Ba", "1a", 0, 0, 0], ["Ca", "1b", 0.5, 0.5, 0.3236], ["Ti", "1a", 0, 0, 0.5742], ["Ti", "1b", 0.5, 0.5, 0.744], ["N", "1a", 0, 0, 0.3398], ["N", "1b", 0.5, 0.5, 0.979], ["N", "2c", 0.5, 0, 0.6577]], "relaxed_in": "r²SCAN", "starting_structure": "a calculated one from the Open Quantum Materials Database"}, "values": {"r²SCAN_gap_without_the_coupling_eV": 1.06, "r²SCAN_gap_with_the_coupling_eV": 1.01, "valence_top_at": "M", "conduction_bottom_at": "Γ", "valence_spin_splitting_meV": 0, "valence_spin_splitting_coefficient_α_eV_Å": "under 0.05", "conduction_spin_splitting_meV": 0, "conduction_spin_splitting_coefficient_α_eV_Å": "under 0.05"}, "ground_state": {"method": "r²SCAN", "program": "dft", "energy_above_hull_meV_per_atom": 49, "magnetic_order": "none"}, "notes_on_the_results": {"notes": ["Without the coupling, neither edge is a threefold level that lies clear of the other bands, so no split-off energy is given.", "Spins at the valence edge: the band's two branches lie within 1 meV of each other. Near M they have no splitting that is linear in k, or one with a coefficient under 0.05 eV Å. The fit gives about 0.009, which is too small to be resolved here.", "Spins at the conduction edge: the band's two branches lie within 1 meV of each other. Near Γ they have no splitting that is linear in k, or one with a coefficient under 0.05 eV Å.", "The remaining notes are on the crystal's structure and ground state.", "At its size, the gap in r²SCAN is typically 20 to 40% too narrow, by our tests, and can be under half the real one."]}, "run_times": {"this_property": ["r²SCAN+SOC single point with band energies (8 atoms, 64 k-points, with a search for the band edges over many further k-points): 19 s on 16 vCPUs (AMD EPYC)."]}}